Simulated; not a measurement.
{"formula": "Sr3CuNb2O9", "space_group": "C2/m", "property": "magnetic ground state among collinear orders", "method": {"name": "r²SCAN", "program": "dft", "known_error": "On insulators without a U in our tests, it told rightly whether a magnet has a net moment or is an antiferromagnet in 124 of 135, missed measured ordered moments by 0.4 μB on average, and gave an order to 9 of 22 that really have none. Its competing phases and elements may have used one too. Put on one zero, their energies agreed within 0.13 meV per atom in nine of ten, but about one magnetic run in fifty ended in another state."}, "notes": ["The moments are spins alone, and a site's is that within a sphere whose radius is about 0.4 of its atom's shortest bond.", "A label such as O4 counts that element's sites, in the structure's order."], "caution": "Some of these results are doubtful; see the notes after them.", "values": {"magnetic_order": "antiferromagnetic", "kind_of_order_is_decided_in_this_method": true, "net_moment_μB_per_formula_unit": 0.0, "site_moments_μB": {"Cu": [0.7, -0.7], "O4": [0.06, -0.06]}, "list_of_orders": [{"order": "the ground state's order (spins opposed in all of the Cu–Cu pairs at 5.55 Å, half at 5.73 Å and all at 6.99 Å)", "energy_meV_per_magnetic_atom": -2.9}, {"order": "spins opposed in all of the Cu–Cu pairs at 5.55 Å, half at 5.73 Å and none at 6.99 Å", "energy_meV_per_magnetic_atom": -2.9}, {"order": "spins opposed in none of the Cu–Cu pairs at 5.55 Å, none at 5.73 Å and all at 6.99 Å", "energy_meV_per_magnetic_atom": -1.7}, {"order": "spins opposed in none of the Cu–Cu pairs at 5.55 Å, all at 5.73 Å and none at 6.99 Å", "energy_meV_per_magnetic_atom": -1.0}, {"order": "parallel spins", "energy_meV_per_magnetic_atom": 0}]}, "structure": {"cell": {"a": 10.028, "b": 5.549, "c": 6.986, "beta": 93.66}, "sites": [["Sr", "2a", 0, 0, 0], ["Sr", "4i", 0.3315, 0, 0.6717], ["Cu", "2c", 0, 0, 0.5], ["Nb", "4i", 0.3425, 0, 0.1806], ["O", "2b", 0, 0.5, 0], ["O", "4e", 0.25, 0.25, 0], ["O", "4i", 0.1992, 0, 0.3435], ["O", "8j", 0.0632, 0.2461, 0.6828]], "relaxed_in": "r²SCAN", "starting_structure": "a calculated one from the Materials Project"}, "ground_state": {"method": "r²SCAN", "program": "dft", "energy_above_hull_meV_per_atom": 15}, "notes_on_the_results": {"notes": ["By their coarse meshes of k-points, the list's energies can be several meV off.", "Spins are opposed in all of the Cu–Cu pairs at 5.55 Å and in half at 5.73 Å. The spins form alternating (1 1 −1) layers, 4.0 Å apart.", "This is the lowest state found from seven collinear starts. The list's distances and energies, per Cu, are from rougher runs with fewer k-points, on the structure relaxed from parallel spins. With the full k-points, and relaxed only where that promised a gain, this state lies 2.9 meV per Cu below parallel spins. Relaxing this order promised next to no gain, so its structure is the one to which the parallel start relaxed. The list leaves out further states, from +0.8 up.", "Without a U, the gap in r²SCAN of a compound with moments on an open d shell can be several times too narrow."]}}